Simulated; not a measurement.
{"formula": "FeSe3O9", "space_group": "Cc", "property": "magnetic ground state among collinear orders", "method": {"name": "r²SCAN+U (U = 2.5 eV on Fe)", "program": "dft", "known_error": "On oxides and halides with a U in our tests, it told rightly whether a magnet has a net moment or is an antiferromagnet in 158 of 184, missed measured ordered moments by 0.3 μB on average, and gave an order to 10 of 11 that really have none. Its competing phases and elements may have used any of our builds. Put on one zero, their energies agreed within 0.13 meV per atom in nine of ten, but about one magnetic run in fifty ended in another state."}, "notes": ["The moments are spins alone, and a site's is that within a sphere whose radius is about 0.4 of its atom's shortest bond.", "In our tests on oxides, the gap in r²SCAN with a U missed measured ones by 0.5 eV on average, and was about as often too wide as too narrow."], "caution": "Some of these results are doubtful; see the notes after them.", "structure": {"cell": {"a": 14.088, "b": 6.277, "c": 10.263, "beta": 120.01}, "sites": [["Fe", "4a", 0, 0.2399, 0], ["Se", "4a", 0.107, 0.1056, 0.773], ["Se", "4a", 0.2435, 0.4863, 0.739], ["Se", "4a", 0.3907, 0.0489, 0.711], ["O", "4a", 0.0058, 0.1509, 0.8046], ["O", "4a", 0.0612, 0.0545, 0.5959], ["O", "4a", 0.1545, 0.3798, 0.7957], ["O", "4a", 0.1712, 0.3387, 0.1114], ["O", "4a", 0.2086, 0.0331, 0.3912], ["O", "4a", 0.273, 0.287, 0.6586], ["O", "4a", 0.3431, 0.4205, 0.3931], ["O", "4a", 0.4446, 0.0298, 0.8948], ["O", "4a", 0.4781, 0.1855, 0.684]], "relaxed_in": "r²SCAN+U (U = 2.5 eV on Fe)", "starting_structure": "a calculated one from the Alexandria database"}, "values": {"magnetic_order": "antiferromagnetic", "kind_of_order_is_decided_in_this_method": true, "net_moment_μB_per_formula_unit": 0.0, "site_moments_μB": {"Fe": [3.47, -3.47]}, "list_of_orders": [{"order": "the ground state's order (spins opposed in all of the Fe–Fe pairs at 5.95 Å, all at 6.08 Å, none at 6.28 Å and all at 6.31 Å)", "energy_meV_per_magnetic_atom": -1.3}, {"order": "spins opposed in all of the Fe–Fe pairs at 5.95 Å, all at 6.08 Å, none at 6.28 Å and none at 6.31 Å", "energy_meV_per_magnetic_atom": -1.2}, {"order": "spins opposed in half of the Fe–Fe pairs at 5.95 Å, half at 6.08 Å, all at 6.28 Å and none at 6.31 Å", "energy_meV_per_magnetic_atom": -1.1}, {"order": "spins opposed in none of the Fe–Fe pairs at 5.95 Å, all at 6.08 Å, all at 6.28 Å and half at 6.31 Å", "energy_meV_per_magnetic_atom": -0.6}, {"order": "parallel spins", "energy_meV_per_magnetic_atom": 0}]}, "ground_state": {"method": "r²SCAN+U", "program": "dft", "energy_above_hull_meV_per_atom": 125}, "notes_on_the_results": {"notes": ["By their coarse meshes of k-points, the list's energies can be several meV off.", "Another structure of this formula, one from the Materials Project in space group P2_1/c, lies 69 meV per atom below the crystal.", "Spins are opposed in all of the Fe–Fe pairs at 5.95 Å and in all at 6.08 Å. The spins form alternating (001) layers, 4.4 Å apart.", "This is the lowest state found from ten collinear starts. The list's distances and energies, per Fe, are from rougher runs with fewer k-points, on the structure relaxed from parallel spins. With the full k-points, and relaxed only where that promised a gain, this state lies 1.3 meV per Fe below parallel spins. Relaxing this order promised next to no gain, so its structure is the one to which the parallel start relaxed. The list leaves out further states, from −0.3 up.", "The electrons with a U may settle in several states, and this is the lowest that a search found in this cell."]}}